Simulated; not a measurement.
{"formula": "Y2Pd3Ge5", "space_group": "Ibam", "property": "electric field gradients and quadrupole couplings", "method": {"name": "r²SCAN", "program": "our DFT code", "known_error": "In our tests on 74 crystals, 83 quadrupole couplings of various elements lay typically 10% from the measured ones, and within 25% four times in five, though small ones can be far off."}, "notes": ["The gradients are for atoms at rest. Vzz is the tensor's principal value of largest size. A coupling is the size of eQVzz/h, for the isotope's tabulated quadrupole moment Q (Stone, IAEA, INDC(NDS)-0833, 2021). A site's number counts its element's sites in the structure's order."], "caution": "Some of these results are doubtful; see the notes after them.", "values": {"sites": {"Y": {"Vzz_1e21_V_per_m2": -2.81, "asymmetry": 0.12}, "Pd1": {"Vzz_1e21_V_per_m2": 1.12, "asymmetry": 0.99, "isotope": "105Pd", "quadrupole_coupling_size_MHz": 17.9, "highest_NQR_line_MHz": 4.75}, "Pd2": {"Vzz_1e21_V_per_m2": -1.32, "asymmetry": 0.89, "isotope": "105Pd", "quadrupole_coupling_size_MHz": 21.0, "highest_NQR_line_MHz": 5.66}, "Ge1": {"Vzz_1e21_V_per_m2": -5.03, "asymmetry": 0.7, "Vzz_axis": "along a", "isotope": "73Ge", "quadrupole_coupling_size_MHz": 23.8, "highest_NQR_line_MHz": 3.81}, "Ge2": {"Vzz_1e21_V_per_m2": -6.85, "asymmetry": 0.93, "Vzz_axis": "at 49° to its shortest bond (to Pd)", "isotope": "73Ge", "quadrupole_coupling_size_MHz": 32.4, "highest_NQR_line_MHz": 5.0}, "Ge3": {"Vzz_1e21_V_per_m2": -8.03, "asymmetry": 0.68, "Vzz_axis": "at 37° to its shortest bond (to Pd)", "isotope": "73Ge", "quadrupole_coupling_size_MHz": 38.1, "highest_NQR_line_MHz": 6.1}}}, "structure": {"cell": {"a": 10.183, "b": 11.82, "c": 6.147}, "sites": [["Y", "8j", 0.2286, 0.3698, 0], ["Pd", "4a", 0, 0, 0.25], ["Pd", "8j", 0.1108, 0.6419, 0], ["Ge", "4b", 0.5, 0, 0.25], ["Ge", "8g", 0, 0.2236, 0.25], ["Ge", "8j", 0.1575, 0.1051, 0]], "relaxed_in": "r²SCAN", "starting_structure": "a calculated one from the Alexandria database"}, "ground_state": {"method": "r²SCAN", "program": "our DFT code", "energy_above_hull_meV_per_atom": 33, "magnetic_order": "none"}, "notes_on_the_results": {"notes": ["By Löwdin's projections, Ge1's p orbital along the axis of Vzz holds 1.07 electrons, and the two across it 0.93 each on average; Ge2's p orbital along the axis of Vzz holds 1.05 electrons, and the two across it 0.88 each on average; Ge3's p orbital along the axis of Vzz holds 1.11 electrons, and the two across it 0.92 each on average. These counts move charge from anions to cations, so they compare only between sites with like neighbours, and to about 0.03 electron. In our tests an imbalance of under 0.2 electron followed the gradient poorly.", "The gradient at Pd1 and Pd2 is what is left of large parts that cancel. In our repeats of gradients over 0.3 × 10²¹ V/m² that passed our other checks, our DFT code's and VASP's sizes differed by over a quarter at 3 of 36 sites of Pd and 12 of 55 of Pt.", "At Y, Pd1 and Pd2, a coarser mesh of k-points may change the gradient by up to a quarter, or by 0.04 × 10²¹ V/m² where it is small.", "Where the asymmetry is near 1, Vzz's sign and axis say little."]}, "run_times": {"this_property": ["Our DFT code, r²SCAN single point with electric field gradients, 2 runs (20 atoms): 22 s (288 k-points) and 44 s (540 k-points) on 16 vCPUs (Intel Xeon).", "Our DFT code, r²SCAN single point (20 atoms, 288 k-points): 40 s on 16 vCPUs (Intel Xeon).", "Together these used 28 vCPU-minutes."]}}